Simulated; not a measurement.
{"formula": "BaSrAg2P2", "space_group": "P-3m1", "property": "surface energy and band edges", "of": {"face": "(1 0 -1 2)", "termination": "P, with Ag at 0.15 Å beneath it as cut"}, "method": {"name": "r²SCAN+rVV10 on a slab, with HSE06 for the band edges that are marked so", "program": "dft", "known_error": "In our tests on ten faces, ionisation energies were on average 0.4 eV off in HSE06 and 0.8 in r²SCAN, and up to 1.1 and 1.7 too low (MgO), and seven faces' affinities 0.3 and 0.4 eV off on average, and up to 0.9 and 1.2; the surface energy is untested."}, "notes": ["The cut breaks 7.8 Sr–P (3.28 Å), 3.9 Ag–P (2.56 Å), 3.9 Ba–P (3.40 Å) and 3.9 Sr–Ag (3.25 Å) bonds per nm², for the two new faces together.", "The Sr–Ag pairs were taken for bonds by their distances alone. Here those atoms are at most weakly bonded to each other, so those pairs are better read as contacts.", "The slab is bare and stoichiometric. A learned potential (PET-OMat) chose its cut and starting positions, from which r²SCAN+rVV10 relaxed it, with its middle held. A reconstruction may have been missed."], "caution": "The crystal's structure or ground state is in some doubt; see the notes after the results.", "structure": {"cell": {"a": 4.438, "c": 8.541}, "sites": [["Ba", "1a", 0, 0, 0], ["Sr", "1b", 0, 0, 0.5], ["Ag", "2d", "1/3", "2/3", 0.2654], ["P", "2d", "1/3", "2/3", 0.739]], "relaxed_in": "r²SCAN+rVV10", "starting_structure": "a calculated one from the Open Quantum Materials Database", "slab": {"atoms": 42, "thickness_A": 20.0, "surface_cell": {"a": 4.44, "b": 11.49, "gamma": 90.0}}}, "values": {"surface_energy_J_per_m2": 0.88, "ionisation_energy_eV": 2.95, "electron_affinity_eV": 2.58, "ionisation_energy_hse06_eV": 3.05, "electron_affinity_hse06_eV": 2.32, "gap_at_face_eV": 0.37, "tensile_surface_stress_averaged_over_directions_N_per_m": 0.2, "outer_atoms_move_out_from_slab_middle_A": {"P": -0.23}}, "ground_state": {"method": "r²SCAN+rVV10", "program": "dft", "energy_above_hull_meV_per_atom": 0, "magnetic_order": "none"}, "notes_on_the_results": {"notes": ["The remaining notes are on the crystal's structure and ground state.", "In r²SCAN+rVV10, a gap as narrow as this crystal's is often half the real one, or less."]}, "run_times": {"this_property": ["The learned potential PET-OMat, first guess at the structure, which DFT may not use (6 atoms): 8 s on 4 vCPUs (Intel Xeon).", "The learned potential PET-OMat, screening and relaxations of candidate slabs, 4 runs (at most 128 atoms): from 18 s (1 face) to 2.5 min (13 faces) on 16 vCPUs, summing to 4.0 min.", "r²SCAN+rVV10 relaxation in a fixed cell, 10 runs (cell with vacuum): from 51 s (24 atoms, 15 k-points, 4 steps) to 19 min (72 atoms, 9 k-points, 5 steps) on 16 vCPUs, summing to 62 min.", "r²SCAN+rVV10 single point, 15 runs: from 7 s (12 atoms, 112 k-points) to 4.5 min (36 atoms, 104 k-points, cell with vacuum) on 16 vCPUs, summing to 19 min.", "r²SCAN+rVV10 single point (6 atoms, 252 k-points): 31 s on 4 vCPUs (AMD EPYC).", "r²SCAN+rVV10 single point with band energies, 3 runs (cell with vacuum): from 85 s (42 atoms, 21 k-points, bands at 21 k-points) to 10 min (72 atoms, 12 k-points, bands at 17 k-points) on 16 vCPUs (AMD EPYC), summing to 17 min.", "r²SCAN+rVV10 single point with band energies, 2 runs (6 atoms, bands at 1 k-point): 8 s (196 k-points) and 9 s (144 k-points) on 4 vCPUs.", "HSE06 single point with band energies (6 atoms, 144 k-points, bands at 1 k-point): 19 s on 16 vCPUs (AMD EPYC).", "HSE06 single point, 3 runs (cell with vacuum): from 4.5 min (24 atoms, 15 k-points) to 19 min (30 atoms, 8 k-points) on 16 vCPUs (AMD EPYC), summing to 33 min.", "HSE06 single point (48 atoms, 4 k-points, cell with vacuum): 14 min on 32 vCPUs (AMD EPYC).", "Together these used 44 vCPU-hours.", "These runs were for 4 cuts of its faces together."]}}